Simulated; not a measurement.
{"formula": "Cs4AgAuP2", "space_group": "C2/m", "property": "relaxed structure and formation energy", "method": {"name": "r²SCAN+rVV10", "program": "dft"}, "notes": ["A learned potential took the relaxation's first steps, and DFT finished it. No distortion of lower symmetry was looked for, except any that an order of spins or orbitals brings, so the crystal may be unstable against one.", "The values with spin–orbit coupling rest on a further run, with no atom moved. All the others leave it out.", "The hull is built from a list of measured and predicted phases of these elements, in the same method. Most of those were relaxed by a learned potential and then loosely by DFT, which in a few left the potential's cell as it was.", "In our tests the cohesive energies of 22 transition metals missed by 0.4 eV per atom on average, and a compound carries its elements' errors in proportion.", "The formation energy is relative to bcc Cs, fcc Ag, fcc Au and black P (measured enthalpies usually start from red P or else from white P, which lies higher).", "Our list of phases has no other structure of this formula, so none was compared."], "caution": "Some of these results are doubtful; see the notes after them.", "values": {"formation_energy_eV_per_atom": -0.517, "energy_above_hull_meV_per_atom": 0, "cohesive_energy_eV_per_atom": 2.67, "band_gap_eV": 0.98, "gap_is_direct": false, "least_direct_gap_eV": 1.06, "density_g_per_cm3": 5.55, "volume_Å3_per_atom": 33.6, "magnetic_order": "none", "formation_energy_with_spin_orbit_eV_per_atom": -0.517, "band_gap_with_spin_orbit_eV": 0.95, "least_direct_gap_with_spin_orbit_eV": 1.02, "dimensions_of_bonding": 3, "is_polar": false, "nearest_neighbours_Å": {"Au–P": 2.41, "Ag–P": 2.44, "Cs–P": 3.64}, "neighbours": {"Cs": "4 P at 3.64 to 3.81 Å, 1 Ag at 3.69 Å, 1 Au at 3.69 Å and 1 Cs at 3.72 Å [CsP₄, with angles of 88, 113, 116 and 131°]", "Ag": "2 P at 2.44 Å (180° apart) and 2 Au at 3.17 Å", "Au": "2 P at 2.41 Å (180° apart) and 2 Ag at 3.17 Å", "P": "1 Au at 2.41 Å, 1 Ag at 2.44 Å (Au–P–Ag 82°) and 8 Cs at 3.64 to 3.81 Å"}, "lowest_mixture_of_other_formulas": [{"formula": "Cs2AgP", "space_group": "Cmcm", "share_of_atoms": 0.5, "formation_energy_eV_per_atom": -0.44, "structure_is_by_analogy": true}, {"formula": "Cs2AuP", "space_group": "Cmcm", "share_of_atoms": 0.5, "formation_energy_eV_per_atom": -0.59, "structure_is_by_analogy": true}], "energy_above_that_mixture_meV_per_atom": -2}, "structure": {"cell": {"a": 7.816, "b": 10.862, "c": 6.333, "beta": 90.23}, "sites": [["Cs", "8j", 0.146, 0.3287, 0.7488], ["Ag", "2a", 0, 0, 0], ["Au", "2c", 0, 0, 0.5], ["P", "4i", 0.2346, 0, 0.747]], "relaxed_in": "r²SCAN+rVV10", "before_relaxation": {"source": "a calculated one from the Open Quantum Materials Database", "space_group": "C2/m", "cell": {"a": 7.857, "b": 11.027, "c": 6.68, "beta": 90.08}, "sites": [["Cs", "8j", 0.1467, 0.3286, 0.7482], ["Ag", "2a", 0, 0, 0], ["Au", "2c", 0, 0, 0.5], ["P", "4i", 0.2274, 0, 0.7467]]}}, "notes_on_the_results": {"notes": ["The relaxed crystal is itself among the listed phases, one from OQMD.", "No moments survive from a start with parallel spins.", "The band gap is indirect, from Γ to the zone-boundary point k = (0.5, 0.5, 0). The least direct gap lies at Γ. Here k is in the reciprocal axes of the conventional cell.", "At its size, the gap in r²SCAN+rVV10 is typically 20 to 40% too narrow, by our tests, and can be under half the real one."], "on_the_method": {"known_error": "On compounds with a large volume per atom in our tests, it missed measured formation enthalpies by 0.06 eV per atom and volumes by 1.7% on average. Its competing phases and elements may have used any of our builds. Put on one zero, their energies agreed within 0.13 meV per atom in nine of ten, but about one magnetic run in fifty ended in another state."}}, "run_times": {"relaxation_and_ground_state": ["The learned potential PET-MAD, first guess at the structure, which DFT may not use (8 atoms): 10 s on 4 vCPUs (AMD EPYC).", "r²SCAN+rVV10 single point, 3 runs (8 atoms): from 10 s (24 k-points) to 19 s (144 k-points) on 4 vCPUs (Intel Xeon), summing to 48 s.", "r²SCAN+rVV10 relaxation (8 atoms, 36 k-points, 5 steps): 21 s on 4 vCPUs (Intel Xeon).", "r²SCAN+rVV10 single point with band energies (8 atoms, 36 k-points, bands at 76 k-points): 13 s on 16 vCPUs (Intel Xeon).", "r²SCAN+rVV10 single point with band energies (8 atoms, 36 k-points, bands at 27 k-points): 16 s on 4 vCPUs (Intel Xeon).", "r²SCAN+rVV10+SOC single point with band energies (8 atoms, 24 k-points, bands at 10 k-points): 10 s on 16 vCPUs (Intel Xeon).", "Together these used 12 vCPU-minutes."]}}